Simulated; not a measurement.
{"formula": "LiNbF6", "space_group": "R-3", "property": "band gap under pressure", "method": {"name": "r²SCAN, from cells of slightly less and more volume with the shape and atoms relaxed, at 0 K", "program": "dft", "known_error": "In our tests of r²SCAN on nine mostly stiff crystals without moments, the gap's dE/d ln V was on average 1.0 eV from the measured one and its dE/dP 7 meV per GPa, though a soft crystal's error per GPa can be many times that."}, "notes": ["The remaining notes are on the crystal's structure and ground state.", "The gap of a halide in r²SCAN is typically 25 to 35% too narrow, by our tests."], "caution": "Some of these results are doubtful; see the notes after them.", "values": {"gap_slope_with_pressure_meV_per_GPa": 68.8, "gap_slope_with_log_volume_eV": -0.61, "least_direct_gap_slope_with_log_volume_eV": null, "hydrostatic_bulk_modulus_GPa": 8.8}, "structure": {"cell": {"a": 5.203, "c": 13.611}, "sites": [["Li", "3a", 0, 0, 0], ["Nb", "3b", 0, 0, 0.5], ["F", "18f", 0.0091, 0.4027, 0.2475]], "relaxed_in": "r²SCAN", "starting_structure": "a calculated one from the Materials Project"}, "ground_state": {"method": "r²SCAN", "program": "dft", "energy_above_hull_meV_per_atom": 0, "band_gap_eV": 6.13, "magnetic_order": "none"}, "notes_on_the_results": {"notes": ["With 2% less and more volume (steps of 0.02 in ln V), and the shape and atoms relaxed, the pressure changes by +0.18 and −0.17 GPa, which is a bulk modulus of 8.8 GPa. Each 1% of volume changes a by 0.51% and c by −0.01%.", "The r²SCAN gap changes by +12 meV when squeezed and by −12 meV when stretched, so dE/d ln V is −0.61 eV and dE/dP is 68.8 meV per GPa.", "The least direct gap changes by +14 meV when squeezed and by −30 meV when stretched. Those make no single slope. The squeezed side alone gives a dE/d ln V of −0.68 eV and the stretched side −1.52, and neither counts as a result.", "Its elastic constants give a hydrostatic bulk modulus of 9.5 GPa instead, so the modulus and any slopes are rough.", "A slope of under 1 eV in the volume is within the method's error, so even its sign is unsure."]}, "run_times": {"this_property": ["r²SCAN relaxation in a fixed cell, 5 runs (8 atoms, 7×7×7 k-mesh): from 5 s (2 steps) to 8 s (3 steps) on 16 vCPUs (AMD EPYC), summing to 31 s.", "r²SCAN single point with band energies, 3 runs (8 atoms, 98 k-points, bands at 41 k-points): 6 to 7 s each on 4 vCPUs (AMD EPYC), summing to 19 s.", "Together these used 9.5 vCPU-minutes."]}}